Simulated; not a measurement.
{"formula": "Ti2ON2", "space_group": "P1", "property": "relaxed structure and formation energy", "method": {"name": "r²SCAN", "program": "dft", "known_error": "On compounds other than oxides and halides in our tests, it missed measured formation enthalpies by 0.06 eV per atom and volumes by 1.6% on average. Its competing phases and elements may have used any of our builds. Put on one zero, their energies agreed within 0.13 meV per atom in nine of ten, but about one magnetic run in fifty ended in another state."}, "notes": ["A learned potential took the relaxation's first steps, and DFT finished it. No distortion of lower symmetry was looked for, except any that an order of spins or orbitals brings, so the crystal may be unstable against one.", "The hull is built from a list of measured and predicted phases of these elements, in the same method. Most of those were relaxed by a learned potential and then loosely by DFT, which in a few left the potential's cell as it was.", "In our tests the cohesive energies of 22 transition metals missed by 0.4 eV per atom on average, and a compound carries its elements' errors in proportion.", "A label such as Ti1 counts that element's sites, in the structure's order.", "The formation energy is relative to ω-Ti (lower in r²SCAN than its usual form), O₂ molecules and N₂ molecules.", "The gap in r²SCAN is typically 20 to 30% too narrow, by our tests."], "values": {"formation_energy_eV_per_atom": -2.127, "energy_above_hull_meV_per_atom": 65, "cohesive_energy_eV_per_atom": 6.48, "band_gap_eV": 1.26, "gap_is_direct": true, "least_direct_gap_eV": 1.26, "density_g_per_cm3": 4.43, "volume_Å3_per_atom": 10.47, "magnetic_order": "none", "dimensions_of_bonding": 3, "is_polar": true, "nearest_neighbours_Å": {"Ti–N": 1.9, "Ti–O": 1.94}, "neighbours": {"Ti1, Ti6 and Ti10": "3 N at 1.90 to 2.03 Å and 3 O at 2.01 to 2.18 Å", "Ti2, Ti3, Ti4, Ti9 and Ti14": "5 N at 1.95 to 2.09 Å and 1 O at 2.08 to 2.15 Å", "Ti5, Ti8, Ti11 and Ti15": "4 N at 1.94 to 2.06 Å and 2 O at 2.06 to 2.14 Å", "Ti7 and Ti13": "4 N at 2.00 to 2.07 Å and 2 O at 2.01 to 2.03 Å", "Ti12": "3 N (2 at 1.96 and 1 at 2.08 Å) and 3 O (1 at 1.99, 1 at 2.06 and 1 at 2.07 Å)", "Ti16": "3 O (1 at 1.94, 1 at 2.02 and 1 at 2.07 Å) and 3 N (1 at 2.01 and 2 at 2.03 Å)", "O1, O2, O3, O4, O5, O6, O7 and O8": "4 Ti at 1.94 to 2.18 Å", "N1, N2, N3, N4, N5, N6, N7, N8, N9, N10, N11, N13, N14, N15 and N16": "4 Ti at 1.90 to 2.09 Å", "N12": "4 Ti at 1.99 to 2.07 Å"}, "shortest_distances_of_other_pairs_Å": {"Ti–Ti": 2.96}, "lowest_mixture_of_other_formulas": [{"formula": "Ti8N9", "space_group": "P-1", "share_of_atoms": 0.637, "formation_energy_eV_per_atom": -1.872, "structure_is_from": "our own calculations"}, {"formula": "TiO2", "space_group": "I4_1/amd", "share_of_atoms": 0.3, "formation_energy_eV_per_atom": -3.326, "structure_is_from": "the Materials Project"}, {"formula": "N2", "space_group": "Pa-3", "share_of_atoms": 0.062, "formation_energy_eV_per_atom": -0.016, "structure_is_from": "the Materials Project"}], "energy_above_that_mixture_meV_per_atom": 65}, "structure": {"cell": {"a": 8.143, "b": 8.167, "c": 8.166, "alpha": 109.46, "beta": 109.45, "gamma": 109.35}, "sites": [["Ti", "1a", 0, 0, 0], ["Ti", "1a", 0.001, 0.4998, 0.4961], ["Ti", "1a", 0.048, 0.7117, 0.2386], ["Ti", "1a", 0.2145, 0.1704, 0.4411], ["Ti", "1a", 0.247, 0.4671, 0.2064], ["Ti", "1a", 0.2653, 0.9624, 0.6966], ["Ti", "1a", 0.2925, 0.755, 0.9482], ["Ti", "1a", 0.4672, 0.213, 0.1641], ["Ti", "1a", 0.4951, 0.9155, 0.3978], ["Ti", "1a", 0.518, 0.4263, 0.908], ["Ti", "1a", 0.5379, 0.7128, 0.7372], ["Ti", "1a", 0.703, 0.6738, 0.4447], ["Ti", "1a", 0.7501, 0.4589, 0.693], ["Ti", "1a", 0.7615, 0.9735, 0.2088], ["Ti", "1a", 0.7942, 0.2571, 0.9586], ["Ti", "1a", 0.9645, 0.2121, 0.6533], ["O", "1a", 0.0272, 0.2319, 0.9224], ["O", "1a", 0.1963, 0.9477, 0.919], ["O", "1a", 0.2053, 0.1918, 0.707], ["O", "1a", 0.492, 0.4788, 0.1592], ["O", "1a", 0.5131, 0.6846, 0.974], ["O", "1a", 0.7064, 0.1903, 0.6588], ["O", "1a", 0.8062, 0.7369, 0.7381], ["O", "1a", 0.9804, 0.7376, 0.4674], ["N", "1a", 0.0168, 0.4505, 0.2372], ["N", "1a", 0.0266, 0.5005, 0.7491], ["N", "1a", 0.2423, 0.6868, 0.1499], ["N", "1a", 0.2613, 0.2333, 0.2421], ["N", "1a", 0.2954, 0.7329, 0.6941], ["N", "1a", 0.3052, 0.9738, 0.4783], ["N", "1a", 0.4782, 0.6904, 0.4713], ["N", "1a", 0.4784, 0.4249, 0.6537], ["N", "1a", 0.5236, 0.1883, 0.9326], ["N", "1a", 0.5229, 0.0093, 0.2044], ["N", "1a", 0.7117, 0.4166, 0.4244], ["N", "1a", 0.7441, 0.9988, 0.9598], ["N", "1a", 0.7644, 0.9231, 0.436], ["N", "1a", 0.7902, 0.5117, 0.9731], ["N", "1a", 0.977, 0.9102, 0.1852], ["N", "1a", 0.987, 0.2363, 0.4241]], "relaxed_in": "r²SCAN", "before_relaxation": {"source": "a calculated one from the Materials Project", "space_group": "P1", "cell": {"a": 8.203, "b": 8.222, "c": 8.226, "alpha": 109.44, "beta": 109.42, "gamma": 109.41}, "sites": [["Ti", "1a", 0, 0, 0], ["Ti", "1a", 0.0007, 0.4988, 0.4949], ["Ti", "1a", 0.0482, 0.7097, 0.2374], ["Ti", "1a", 0.2139, 0.1679, 0.439], ["Ti", "1a", 0.246, 0.4657, 0.2036], ["Ti", "1a", 0.2633, 0.96, 0.6938], ["Ti", "1a", 0.2931, 0.7542, 0.9459], ["Ti", "1a", 0.4663, 0.2115, 0.1611], ["Ti", "1a", 0.4947, 0.9132, 0.3947], ["Ti", "1a", 0.5175, 0.4225, 0.9044], ["Ti", "1a", 0.5387, 0.7113, 0.7365], ["Ti", "1a", 0.7008, 0.6714, 0.4427], ["Ti", "1a", 0.7496, 0.458, 0.6913], ["Ti", "1a", 0.7617, 0.9718, 0.2075], ["Ti", "1a", 0.7942, 0.2558, 0.9566], ["Ti", "1a", 0.9635, 0.2118, 0.6507], ["O", "1a", 0.0259, 0.2301, 0.9195], ["O", "1a", 0.1961, 0.9468, 0.9181], ["O", "1a", 0.2051, 0.1911, 0.7044], ["O", "1a", 0.4926, 0.4766, 0.1566], ["O", "1a", 0.5118, 0.6809, 0.9698], ["O", "1a", 0.7052, 0.1883, 0.6555], ["O", "1a", 0.8056, 0.7366, 0.7374], ["O", "1a", 0.9787, 0.7353, 0.4649], ["N", "1a", 0.0167, 0.4485, 0.2358], ["N", "1a", 0.0273, 0.4996, 0.748], ["N", "1a", 0.2413, 0.6849, 0.1466], ["N", "1a", 0.2611, 0.2328, 0.2407], ["N", "1a", 0.2952, 0.7318, 0.6916], ["N", "1a", 0.3049, 0.9715, 0.476], ["N", "1a", 0.4762, 0.6879, 0.4689], ["N", "1a", 0.4789, 0.4221, 0.6502], ["N", "1a", 0.5226, 0.185, 0.9293], ["N", "1a", 0.5238, 0.0078, 0.2022], ["N", "1a", 0.7106, 0.4142, 0.4231], ["N", "1a", 0.7438, 0.998, 0.9598], ["N", "1a", 0.7639, 0.9207, 0.4342], ["N", "1a", 0.7905, 0.5099, 0.9716], ["N", "1a", 0.9768, 0.9079, 0.1837], ["N", "1a", 0.9865, 0.2351, 0.4214]]}}, "notes_on_the_results": {"notes": ["Through its 1 to 3 O and 3 to 5 N, each Ti shares edges with 6 Ti, and corners with 6 Ti (Ti–N/O–Ti 121 to 133°).", "Another structure of this formula, one from the Materials Project in space group P1 too but with its atoms arranged differently, lies 6 meV per atom below the crystal. That structure has a formation energy of −2.133 eV per atom and 10.5 Å³ per atom, and is listed with 40 atoms in its primitive cell. On its own mesh of k-points, that structure's gap is 1.3 eV in r²SCAN.", "The TiO₂ in the mixture lies 14 meV per atom below its usual form, which is in space group P4_2/mnm (COD 9001681).", "No lower state came from starting with parallel or opposed spins.", "The band gap is direct, at Γ."]}, "run_times": {"relaxation_and_ground_state": ["The learned potential PET-MAD, first guess at the structure, which DFT may not use (40 atoms): 23 s on 4 vCPUs (AMD EPYC).", "r²SCAN single point, 4 runs (40 atoms): from 14 s (3×3×3 k-mesh, light settings) to 48 s (96 k-points) on 16 vCPUs (Intel Xeon), summing to 2.4 min.", "r²SCAN relaxation (40 atoms, 3×3×3 k-mesh, 5 steps): 30 s on 16 vCPUs (Intel Xeon).", "r²SCAN single point with band energies, 2 runs (40 atoms, 3×3×3 k-mesh): 12 s (bands at 8 k-points) and 83 s (bands at 126 k-points) on 16 vCPUs.", "Together these used 74 vCPU-minutes."]}}